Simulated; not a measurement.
{"formula": "LaCu2In", "space_group": "Fm-3m", "property": "vacancy", "of": {"defect": "In vacancy", "charge": 0}, "method": {"name": "r²SCAN supercell, relaxed in a fixed cell", "program": "dft", "known_error": "In 25 pure metals the vacancy's energy was 0.3 eV from the measured one on average and up to 1.1 eV off; no alloy or metallic compound was checked, and of magnetic compounds only two oxides, whose O vacancies were 0.3 and 0.9 eV too high."}, "notes": ["The remaining notes are on the crystal's structure and ground state.", "A real form can lie above another if it is made at high pressure or temperature. DFT can also misrank two forms, as r²SCAN puts rutile above anatase, and hcp Co above bcc."], "values": {"formation_energy_with_its_atom_put_in_its_element_eV": null, "element_as": null, "change_of_net_moment_muB": null}, "structure": {"cell": {"a": 6.852}, "sites": [["La", "4a", 0, 0, 0], ["Cu", "8c", 0.25, 0.25, 0.25], ["In", "4b", 0.5, 0.5, 0.5]], "relaxed_in": "r²SCAN", "starting_structure": "a measured one from the Crystallography Open Database"}, "ground_state": {"method": "r²SCAN", "program": "dft", "energy_above_hull_meV_per_atom": 68, "magnetic_order": "none"}, "notes_on_the_results": {"notes": ["Its energy isn't settled. Of the 23 atoms over 5.7 Å away, it moves 11 by more than the 0.5 Å that is allowed. The largest such move is Cu's 0.73 Å, so the supercell may be too small for it, or the crystal unstable. In a supercell of 48 atoms that repeats every 9.7 Å, the calculation gave 1.17 eV for the vacancy, against tetragonal In (space group I4/mmm). The vacancy is set against the supercell relaxed without it, which lies 0.12 eV under the undistorted crystal. A lone vacancy's energy in this crystal may be very different, so nothing here counts as a value. A learned potential (PET-OMat) gave DFT its first guess.", "The remaining notes are on the crystal's structure and ground state.", "Another structure of this formula, one from Alexandria in space group Pmma, lies 32 meV per atom below the crystal."]}, "run_times": {"this_property": ["The learned potential PET-OMat, relaxations of a supercell with a vacancy (47 atoms, 1 defect position): 32 s on 16 vCPUs (Intel Xeon).", "r²SCAN relaxation in a fixed cell, 4 runs (18 k-points): from 31 s (47 atoms, 4 steps) to 1.9 min (47 atoms, 6 steps) on 16 vCPUs (AMD EPYC), summing to 4.7 min.", "r²SCAN single point, 9 runs: from 30 s (47 atoms, 18 k-points) to 4.7 min (47 atoms, 144 k-points) on 16 vCPUs (AMD EPYC), summing to 17 min.", "r²SCAN single point, 2 runs (4 atoms): 3 s (6×6×6 k-mesh) and 7 s (12×12×12 k-mesh) on 4 vCPUs (AMD EPYC).", "Together these used 5.9 vCPU-hours.", "Its runs, timed or not, include those on the perfect crystal, but not any shared ones behind its element's energy."]}}